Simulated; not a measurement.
{"step": "CH3CH2OH* → CH3CH2O* + H*", "covered_by": "(CH3)3CN*, 5 in the cell, or 2.9 a nm²", "face": "Mo(110)", "about": "Part of a network of reactions for the thermal atomic layer deposition of Mo on itself. The slab was cut from the crystal at rev-vdW-DF2's lattice (a = 3.149 Å), and is 6.7 Å thick, with its lowest 50% of atoms held. In rev-vdW-DF2's tests of this slab with Cl, CO and an adatom, a finer k-mesh than the energies' moved an energy of adsorption by up to 0.03 eV (1.5%), a wider cell (where the site was the same) by 0.02 eV (0.8%), and more held layers by 0.02 eV (0.9%), where the percentages are of those energies' mean size. ", "method": "Plane-wave PAW DFT in our DFT code. rev-vdW-DF2 made the structures and vibrations, from starts that learned potentials proposed, and r²SCAN+rVV10, optB88-vdW and RPBE are single points on those structures. optB88-vdW is close kin to rev-vdW-DF2, so their agreement shows little. RPBE has no dispersion, so it binds large fragments too weakly, to the slab and to each other. A star marks what is adsorbed. Energies are electronic, with no zero-point energy unless they say so. PET-MAD ran with D3 dispersion. The slab is Mo100, with its lowest 50 atoms held, in a cell of 1.75 nm² by 25 Å, with a dipole correction. Its k-mesh is 2×2 shifted for structures and 3×3 for energies, which are extrapolated from a Gaussian smearing of 0.2 eV. Each energy had a search for lower electronic states. rev-vdW-DF2's also tested for a magnet, and the other methods have spin only where it found one. In a bond or a structure the slab's atoms are marked (s) and the layer's (l), and z is from the slab's highest atom under the layer alone. Atoms count as bonded within 1.22 times the sum of their covalent radii plus 0.1 Å, and hollows of different stacking aren't told apart. Wavenumbers are with the slab held still, so by the reduced mass the stretch of a bond to one of its atoms is too low, by up to about half where that atom is much the lighter. The layer is held still too, so the stretch of a heavy atom's bond to one of its light atoms can be several times too low. The layer's copies are spectators, and whatever the equation names is added to them. Every structure has that same count, which stay whole on the slab but are arranged anew, and its energy is taken against the layer alone, as its own search arranged it, which needn't be the lowest way. What is added can squeeze the spectators into the rest of a small cell, which can cost more than on a wide face at this coverage. Only a metal atom that is added, bare or in a complex, may bond to spectators, and not if one of its ligands is their like. Any other bond to one counts as another species, and so as another step. Whether such a layer would form, or last at a process's temperature, isn't tested here. Each reactant and product is at its lowest found, in a cell of its own with the whole layer.", "the_layer_alone_in_rev-vdW-DF2": {"copies_by_their_bonds": {"N to 3 Mo": 5}}, "search": "The learned potential PET-MAD began 18 scans and 40 guesses with the bonds half made, tried tops in 64 further arrangements of the spectators, and refined the lowest. DFT tried 3 of its lowest paths, and a lower one may exist. Moves between sites, of the spectators too, are taken to be faster than the step.", "known_errors": ["Against 15 barriers of small molecules on Ru, Rh, Ir and NiAl, derived from measurements (three are those of functionals that match molecular beams, one of them RPBE), the mean absolute error was 0.41 eV (46% of the mean size) in rev-vdW-DF2, 0.50 (55%) in r²SCAN+rVV10, 0.35 (39%) in optB88-vdW and 0.16 (18%) in RPBE. On average rev-vdW-DF2 put the 7 from the gas 0.56 eV (77%) too low, the 5 splittings on the surface 0.29 eV (31%) too low and the 3 recombinations 0.28 eV (22%) too high. In rev-vdW-DF2, 29 differences between them of over 0.2 eV (0.87 on average) were 58% off, and 86% had the right sign. So rev-vdW-DF2 missed our pass mark (0.2 eV and 25%, with differences under 50% off and 85% right in sign). RPBE met it. Trends between faces are barely tested. No measured case had a halogen, a precursor or a large ligand, or was on Mo or a silicide.", "That check is of clean faces. Among spectators only two values were checked, water's binding among O on Ru and CO's barrier to burning among O on Rh (with 0.44 of a layer, against the measured 0.5), and the mean absolute error was 0.18 eV (20% of the mean size) in rev-vdW-DF2, 0.33 (37%) in r²SCAN+rVV10, 0.18 (21%) in optB88-vdW and 0.27 (30%) in RPBE. These are too few for a pass.", "A lower arrangement may exist. A fragment that is no step's reactant has seldom had such a start.", "Of 161 random states and tops on covered faces, a search twice as long from another seed found one lower by over 0.1 eV for 29 (18%), by 1.12 eV at most, and only a higher one for 25. It found one for 1 of the 2 that had none.", "In 14 random cases with no spin in the narrower cells, VASP's r²SCAN+rVV10 gave the saddles' heights over their two ends within 0.008 eV of this program's on average (1.0% of their mean size), and 0.04 eV at worst."], "outcome": "The top is a saddle that was converged on DFT's forces, with a negative curvature along its mode. DFT relaxations from its two sides gave the structures before and after it. Those could stop at 0.05 eV/Å, so either may be a shelf and no true minimum.", "top_above_the_reactants_eV": {"covered": {"rev-vdW-DF2": 0.37, "r²SCAN+rVV10": 0.41, "optB88-vdW": 0.39, "RPBE": 0.57, "range": "0.20 eV, 46% of their mean size (0.04 eV without RPBE)"}, "clean": {"rev-vdW-DF2": 0.24, "r²SCAN+rVV10": 0.26, "optB88-vdW": 0.26, "RPBE": 0.29}}, "top_above_the_free_molecule_eV": {"covered": {"rev-vdW-DF2": -0.25, "r²SCAN+rVV10": -0.35, "optB88-vdW": -0.33, "RPBE": 1.13, "range": "1.48 eV, 287% of their mean size (0.10 eV without RPBE)", "signs": "differ, but only by RPBE's"}, "clean": {"rev-vdW-DF2": -0.69, "r²SCAN+rVV10": -0.82, "optB88-vdW": -0.7, "RPBE": 0.15}}, "top_above_the_products_eV": {"covered": {"rev-vdW-DF2": 1.89, "r²SCAN+rVV10": 2.1, "optB88-vdW": 1.91, "RPBE": 1.66, "range": "0.44 eV, 23% of their mean size (0.21 eV without RPBE)"}, "clean": {"rev-vdW-DF2": 1.84, "r²SCAN+rVV10": 1.98, "optB88-vdW": 1.89, "RPBE": 1.69}}, "reaction_energy_eV": {"covered": {"rev-vdW-DF2": -1.53, "r²SCAN+rVV10": -1.7, "optB88-vdW": -1.52, "RPBE": -1.09, "range": "0.61 eV, 42% of their mean size (0.18 eV without RPBE)", "signs": "agree"}, "clean": {"rev-vdW-DF2": -1.61, "r²SCAN+rVV10": -1.72, "optB88-vdW": -1.63, "RPBE": -1.41}}, "rise_of_the_top_from_the_clean_face_eV": {"rev-vdW-DF2": 0.43, "r²SCAN+rVV10": 0.47, "optB88-vdW": 0.37, "RPBE": 0.98, "range": "0.61 eV, 108% of their mean size (0.10 eV without RPBE)", "signs": "agree"}, "rates": {"about": "By transition-state theory, at kT/h over the highest in free energy of the top and the two sides, with no tunnelling, diffusion or count of equivalent paths. Where two fragments meet, a constant is per site, and is to be multiplied by both coverages. The adsorbate's atoms vibrate harmonically on a rigid slab, with imaginary modes and those under 50 cm⁻¹ raised to that, which understates the entropy of what is loosely bound. They leave out the layer's own vibrations and the entropy of its arrangements.", "°C": [200, 300, 400], "forward": {"rev-vdW-DF2_zero_point_change_to_the_top_eV": -0.15, "rev-vdW-DF2_prefactor_over_the_top_at_300_°C_per_s": "7.7e+11", "log10_rate_constant_per_s": {"rev-vdW-DF2": [9.6, 10.0, 10.3], "r²SCAN+rVV10": [9.1, 9.6, 10.0], "optB88-vdW": [9.3, 9.8, 10.1], "RPBE": [7.4, 8.2, 8.8], "range": [2.2, 1.8, 1.5], "range_without_RPBE": [0.5, 0.4, 0.3]}}, "backward": {"rev-vdW-DF2_zero_point_change_to_the_top_eV": -0.05, "rev-vdW-DF2_prefactor_over_the_top_at_300_°C_per_s": "1.2e+13", "log10_rate_constant_per_s": {"rev-vdW-DF2": [-6.7, -3.2, -0.7], "r²SCAN+rVV10": [-8.9, -5.0, -2.3], "optB88-vdW": [-6.9, -3.3, -0.8], "RPBE": [-4.2, -1.1, 1.1], "range": [4.7, 3.9, 3.4], "range_without_RPBE": [2.2, 1.8, 1.6]}}, "from_the_gas": {"about": "Of an ideal gas that is trapped at every collision, and then either leaves or takes this step, on 15 sites a nm². It assumes a free way to where the path begins, which may be a ready hole in the layer, so the real chance may be orders of magnitude lower.", "collisions_per_site_and_s_at_10_Pa": [12000.0, 11000.0, 10000.0], "log10_chance_per_collision_if_the_way_in_is_free": {"rev-vdW-DF2": [-1.2, -1.7, -2.1], "r²SCAN+rVV10": [-0.4, -0.9, -1.3], "optB88-vdW": [-0.5, -1.1, -1.5], "RPBE": [-15.8, -13.8, -12.4], "range": [15.4, 12.9, 11.1], "range_without_RPBE": [0.8, 0.8, 0.8]}}}, "in_rev-vdW-DF2": {"apart": {"CH3CH2OH*": "O to 1 Mo", "CH3CH2O*": "O to 3 Mo", "H*": "H to 3 Mo"}, "along_the_path": {"before": {"eV_against_the_top_on_the_structures_mesh": -0.12, "parting_O8–H9_Å": 1.0, "bonded": "O to 2 Mo"}, "top": {"eV_against_the_top_on_the_structures_mesh": 0.0, "parting_O8–H9_Å": 1.17, "bonded": "O to 2 Mo"}, "after": {"eV_against_the_top_on_the_structures_mesh": -1.56, "parting_O8–H9_Å": 2.78, "bonded": "O to 2 Mo; H to 2 Mo"}}, "at_the_top": {"bonds_to_the_slab_Å": {"O8–Mo(s)": [2.28, 2.29]}, "own_bonds_Å": {"C1–H2": 1.1, "C1–H3": 1.1, "C1–H4": 1.1, "C1–C5": 1.51, "C5–H6": 1.1, "C5–H7": 1.1, "C5–O8": 1.46, "O8–H9": 1.17}, "bader_charge_e": -0.34, "bader_charges_e": {"C1": 0.03, "H2": 0.01, "H3": 0.01, "H4": 0.01, "C5": 0.43, "H6": 0.02, "H7": 0.01, "O8": -1.1, "H9": 0.25}, "work_function_eV": {"the_layer_alone": 3.5, "with_it": 3.34}, "wavenumbers_cm-1": "1093i 109 128 151 205 248 261 315 469 668 793 820 1000 1072 1133 1245 1275 1354 1387 1428 1433 1453 2937 2951 2988 3014 3045", "to_the_nearest_spectators_Å": ["H7–H(l) 1.94", "H4–H(l) 2.01", "H9–H(l) 2.22"], "structure_Å": "C1 0.00 0.00 3.92; H2 -0.07 -1.06 4.20; H3 -0.09 0.60 4.84; H4 0.99 0.19 3.49; C5 -1.10 0.42 2.98; H6 -2.09 0.28 3.43; H7 -0.99 1.47 2.68; O8 -1.11 -0.32 1.72; H9 -0.55 -1.33 1.54; Mo(s) -2.52 0.04 -0.03; Mo(s) 0.26 -0.07 -0.09; H(l) -2.04 2.73 3.72; H(l) 1.95 -1.47 2.88; H(l) -1.53 -2.42 3.20"}}, "notes": ["Some of the clean face's values are from a cell of another width.", "In RPBE the reactant lies above the free molecule at this structure, so barriers and rates from that state mean little there."], "doubts": ["The barrier to getting through the layer from the gas has no estimate here, and may be what limits this step."], "run_times": ["a search for a fragment's layers with the learned potential PET-MAD (226 atoms): 4,236 s on 16 vCPUs (AMD EPYC).", "anneals by molecular dynamics, and relaxations with a learned potential, and not DFT (170 atoms): 142 s on one shared H100.", "relaxations with a learned potential, and not DFT (170 atoms): 2 s on one shared H100.", "rev-vdW-DF2 relaxation of a slab in our DFT code, 4 runs (170 atoms): 277 to 563 s each on 16 vCPUs (AMD EPYC).", "a run of our DFT code that needed more memory, 2 runs (170 to 179 atoms): 297 to 488 s each on 16 vCPUs (AMD EPYC).", "rev-vdW-DF2 single point on a slab in our DFT code, with a search for lower electronic states, 2 runs (170 to 179 atoms): 262 to 303 s each on 32 vCPUs (AMD EPYC).", "a search for a fragment's poses with the learned potential PET-MAD (109 atoms): 485 s on 16 vCPUs (AMD EPYC).", "a search for a step's saddles with the learned potential PET-MAD, 2 runs (109 to 179 atoms): 1,550 to 3,611 s each on 16 vCPUs (AMD EPYC, Intel Xeon).", "a search for a fragment's poses among spectators with the learned potential PET-MAD (179 atoms): 1,283 s on 16 vCPUs (AMD EPYC).", "rev-vdW-DF2 search for a saddle and its ends in our DFT code, with the learned potential PET-MAD choosing the steps (179 atoms): 1,837 s on 16 vCPUs (AMD EPYC).", "r²SCAN+rVV10 single point on a slab in our DFT code, with a search for lower electronic states, 2 runs (170 to 179 atoms): 345 to 433 s each on 16 vCPUs (AMD EPYC).", "optB88-vdW single point on a slab in our DFT code, with a search for lower electronic states, 2 runs (170 to 179 atoms): 108 to 154 s each on 16 vCPUs (AMD EPYC).", "RPBE single point on a slab in our DFT code, with a search for lower electronic states, 2 runs (170 to 179 atoms): 95 to 101 s each on 16 vCPUs (AMD EPYC).", "rev-vdW-DF2 single point on a slab in our DFT code, with a search for lower electronic states (170 atoms): 82 s on 16 vCPUs (AMD EPYC).", "rev-vdW-DF2 force constants of an adsorbate by finite differences in our DFT code, 2 runs (179 atoms): 1,118 to 1,283 s each on 16 vCPUs (AMD EPYC)."]}